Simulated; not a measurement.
{"formula": "KOsH2Br8", "space_group": "P-1", "property": "effective masses", "method": {"name": "r²SCAN+rVV10 without spin–orbit coupling or phonons, as the bare bands' conductivity masses, averaged over each edge's carriers at 300 K", "program": "The DFT code and BoltzTraP2 26.3.1"}, "notes": ["A carrier's mass is the harmonic mean over directions.", "The distance to the next band is the least at one k-point, among the states within 0.1 eV of the edge.", "Spin–orbit coupling on its heavy atoms can change the masses markedly.", "The moments are held in their order, which a real crystal may have lost at 300 K. Another order, even of nearly the same energy, can halve or double a heavy mass.", "Values are capped at 50 mₑ. A heavier mass is only rough, and the interpolation's noise can make it far too light.", "The remaining notes are on the crystal's structure and ground state.", "Without a U, the gap in r²SCAN+rVV10 of a compound with moments on an open d shell can be several times too narrow.", "With spin–orbit coupling a gap in r²SCAN+rVV10 is usually too narrow, so it needn't be nearer the real one than the gap without.", "The magnetic orders were compared without spin–orbit coupling, which is strong on Os, and can change which is lowest.", "r²SCAN+rVV10 can choose the wrong magnetic order, or give one to a crystal that really has none."], "caution": "Some of these results are doubtful; see the notes after them.", "values": {"electron_mass_mₑ": 11, "electron_masses_by_direction_mₑ": {"at 19° from [1−10]": 6.3, "at 20° from [110]": 13, "at 10° from c": 30}, "electron_mass_within_layers_mₑ": 12, "electron_density_of_states_mass_mₑ": 8.3, "effective_density_of_conduction_states_at_300_K_per_cm3": 6e+20, "distance_to_the_next_conduction_band_of_its_spin_eV": 0.0, "hole_mass_mₑ": 2.4, "hole_masses_by_direction_mₑ": {"at 5° from a": 1.1, "at 7° from b": 2.9, "normal to the ab plane": "over 50"}, "hole_mass_within_layers_mₑ": 2.1, "hole_density_of_states_mass_mₑ": 3.7, "effective_density_of_valence_states_at_300_K_per_cm3": 1.8e+20, "distance_to_the_next_valence_band_of_its_spin_eV": 0.08}, "structure": {"cell": {"a": 6.381, "b": 6.465, "c": 8.943, "alpha": 75.04, "beta": 81.82, "gamma": 78.23}, "sites": [["K", "1a", 0, 0, 0], ["Os", "1b", 0, 0, 0.5], ["H", "2i", 0.4332, 0.7236, 0.2764], ["Br", "2i", 0.1392, 0.2274, 0.2526], ["Br", "2i", 0.0988, 0.2433, 0.6387], ["Br", "2i", 0.3573, 0.7693, 0.5259], ["Br", "2i", 0.4864, 0.6984, 0.1171]], "relaxed_in": "r²SCAN+rVV10", "starting_structure": "a calculated one from the Alexandria database"}, "ground_state": {"method": "r²SCAN+rVV10", "program": "dft", "energy_above_hull_meV_per_atom": 21, "magnetic_order": "antiferromagnetic"}, "notes_on_the_results": {"notes": ["Holes: 1.11 mₑ at 5° from a, 2.91 at 7° from b and 65 normal to the ab plane, with a harmonic mean of 2.38. Within the layers the mass runs from 1.11 mₑ along a to 28.4 at 7° from c, with a harmonic mean of 2.14. Their density-of-states mass, with all bands and valleys, is 3.69 mₑ. At the edge's own wavevector, the next band of its spin lies 0.21 eV lower. Among the states within 0.1 eV of the edge, that vertical distance falls to about 0.08 eV.", "HSE06 puts a band edge in another valley, so the masses may differ from these.", "The gap of these bands, 0.87 eV, is well under HSE06's, 1.62, so their edges may be other states than the real ones, or have other shapes.", "The magnetic cell is twice as large as the crystal's primitive cell. That folds the bands, so the next band can be the same one, brought from another wavevector."], "on_the_method": {"known_error": "We have no test on magnets or on bands as narrow as its electrons', whose masses depend strongly on the functional, and whose real carriers often hop as small polarons."}}, "run_times": {"this_property": ["r²SCAN+rVV10 single point with band energies, 5 runs (24 atoms, 60 k-points, spin-polarised): from 57 s (bands at 42 k-points) to 3.4 min (bands at 320 k-points) on 16 vCPUs (Intel Xeon), summing to 11 min.", "BoltzTraP2, band interpolation and Boltzmann transport (24 atoms, 18 bands, 566 irreducible k-points): 7 s on 4 vCPUs (Intel Xeon).", "Together these used 3.0 vCPU-hours."]}}